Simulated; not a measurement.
{"series": "Loss of tBu from Zn(tBu)Z as a radical, in the gas", "what_changes": "the ligand Z, which stays", "about": "These values are gathered from the members' own records, and the series may have further members that aren't given here. A pair of members is compared in the methods that have both. The methods disagree on it if two put it in opposite orders, each by more than any stated margin, and it's otherwise too close to tell if one is within that margin. Signs are counted likewise. A percentage is null where the mean size is within the margin. Agreement between methods doesn't show that they're right.", "quantities": [{"quantity": "the reaction's enthalpy at 298 K, in kJ/mol", "methods_and_checks": ["Single points, in Gaussian bases, on PBE0-D3(BJ) structures, with shared vibrational and spin–orbit terms. CCSD(T) is in a triple-zeta basis, with MP2's correction to quadruple zeta. A member may never have been made. The check that follows covers only the members that are marked as within it. On 36 measured main-group bond enthalpies (nearly all to H, halogens or alkyls, and none of them to Ga or In), ωB97M-V is off by a mean of 10 kJ/mol (3.1%), and passes the marks that were set beforehand."], "members": [{"member": "ZnH(tBu) (Z = H)", "note": "Bonds like this one missed the check: ωB97M-V puts the first bonds of ZnEt2, CdMe2 and HgMe2 15 to 26% over their measured values, and CCSD(T) is high too.", "ωB97M-V": 248.0, "PBE0-D3(BJ)": 229.7, "r²SCAN-D4": 221.9, "ωB97M(2)": 259.0, "CCSD(T)": 272.7}, {"member": "ZnMe(tBu) (Z = Me)", "note": "Bonds like this one missed the check: ωB97M-V puts the first bonds of ZnEt2, CdMe2 and HgMe2 15 to 26% over their measured values, and CCSD(T) is high too.", "ωB97M-V": 248.1, "PBE0-D3(BJ)": 229.8, "r²SCAN-D4": 222.5, "ωB97M(2)": 259.9, "CCSD(T)": 271.4}, {"member": "Zn(tBu)2 (Z = tBu, tert-butyl)", "note": "Bonds like this one missed the check: ωB97M-V puts the first bonds of ZnEt2, CdMe2 and HgMe2 15 to 26% over their measured values, and CCSD(T) is high too.", "ωB97M-V": 231.9, "PBE0-D3(BJ)": 211.7, "r²SCAN-D4": 202.4, "ωB97M(2)": 245.0, "CCSD(T)": 255.5}, {"member": "Zn(tBu)Cl (Z = Cl)", "note": "Bonds like this one missed the check: ωB97M-V puts the first bonds of ZnEt2, CdMe2 and HgMe2 15 to 26% over their measured values, and CCSD(T) is high too. ωB97M-V's reaction energy is 25 kJ/mol below CCSD(T)'s 290 (both electronic), so the main value is unsure.", "ωB97M-V": 256.3, "PBE0-D3(BJ)": 239.0, "r²SCAN-D4": 232.6, "ωB97M(2)": 266.8, "CCSD(T)": 281.7}], "agreement": {"margin": 4.0, "all methods": {"on_each_member's_sign": {"agree": 4, "disagree": 0}, "on_each_pair's_order": {"agree": 5, "disagree": 0, "too_close_to_tell": 1}}, "PBE0-D3(BJ) against ωB97M-V": {"on_each_member's_sign": {"agree": 4, "disagree": 0}, "on_each_pair's_order": {"agree": 5, "disagree": 0, "too_close_to_tell": 1}, "mean_difference": -18.5, "mean_absolute_difference_as_percent_of_the_mean_size": 7.5, "mean_absolute_difference_in_changes_between_members_as_percent_of_their_mean_size": 11.9}, "r²SCAN-D4 against ωB97M-V": {"on_each_member's_sign": {"agree": 4, "disagree": 0}, "on_each_pair's_order": {"agree": 5, "disagree": 0, "too_close_to_tell": 1}, "mean_difference": -26.2, "mean_absolute_difference_as_percent_of_the_mean_size": 10.7, "mean_absolute_difference_in_changes_between_members_as_percent_of_their_mean_size": 24.4}, "ωB97M(2) against ωB97M-V": {"on_each_member's_sign": {"agree": 4, "disagree": 0}, "on_each_pair's_order": {"agree": 5, "disagree": 0, "too_close_to_tell": 1}, "mean_difference": 11.6, "mean_absolute_difference_as_percent_of_the_mean_size": 4.7, "mean_absolute_difference_in_changes_between_members_as_percent_of_their_mean_size": 11.7}, "CCSD(T) against ωB97M-V": {"on_each_member's_sign": {"agree": 4, "disagree": 0}, "on_each_pair's_order": {"agree": 5, "disagree": 0, "too_close_to_tell": 1}, "mean_difference": 24.2, "mean_absolute_difference_as_percent_of_the_mean_size": 9.9, "mean_absolute_difference_in_changes_between_members_as_percent_of_their_mean_size": 10.1}}}, {"quantity": "the length of the bond that breaks, in Å", "methods_and_checks": ["Relaxed in PBE0-D3(BJ), in the DFT code. On 33 measured gas-phase bond lengths, PBE0-D3(BJ) is off by a mean of 0.009 Å (0.5%), and passes the marks that were set beforehand."], "members": [{"member": "ZnH(tBu) (Z = H)", "PBE0-D3(BJ)": 1.963}, {"member": "ZnMe(tBu) (Z = Me)", "PBE0-D3(BJ)": 1.963}, {"member": "Zn(tBu)2 (Z = tBu, tert-butyl)", "PBE0-D3(BJ)": 1.967}, {"member": "Zn(tBu)Cl (Z = Cl)", "PBE0-D3(BJ)": 1.951}]}]}